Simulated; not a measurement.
{"formula": "CaCoFeF6", "space_group": "P4_2nm", "property": "effective masses", "method": {"name": "r²SCAN+U without spin–orbit coupling or phonons, as the bare bands' conductivity masses, averaged over each edge's carriers at 300 K", "program": "The DFT code and BoltzTraP2 26.3.1"}, "notes": ["A carrier's mass is the harmonic mean over directions.", "The distance to the next band is the least at one k-point, among the states within 0.1 eV of the edge.", "A density-of-states mass is that of one band with both spins which would hold as many carriers.", "The moments are held in their order, which a real crystal may have lost at 300 K. Another order, even of nearly the same energy, can halve or double a heavy mass.", "Values are capped at 50 mₑ. A heavier mass is only rough, and the interpolation's noise can make it far too light.", "These masses can depend strongly on the U, and with the same U two codes differed by a quarter in one of our tests. Real carriers in such a crystal may hop as small polarons, which are left out.", "Coordinates of k are in the reciprocal axes of the conventional cell.", "The remaining notes are on the crystal's structure and ground state.", "In our tests on five chlorides and bromides, the gap in r²SCAN with a U was up to 1.5 eV too narrow. We have tested no fluoride, whose gap may be several eV too narrow.", "r²SCAN+U can choose the wrong magnetic order, or give one to a crystal that really has none."], "caution": "Some of these results are doubtful; see the notes after them.", "structure": {"cell": {"a": 4.874, "c": 9.98}, "sites": [["Ca", "2a", 0, 0, 0], ["Co", "2a", 0, 0, 0.3327], ["Fe", "2a", 0, 0, 0.6671], ["F", "4c", 0.1811, 0.1811, 0.4968], ["F", "4c", 0.2054, 0.2054, 0.1775], ["F", "4c", 0.2071, 0.2071, 0.8261]], "relaxed_in": "r²SCAN+U (U = 2.3 eV on Co and 2.5 eV on Fe)", "starting_structure": "a calculated one from the Alexandria database"}, "values": {"electron_mass_mₑ": "over 50", "electron_masses_by_direction_mₑ": {"in the ab plane": "over 50", "along c": "over 50"}, "electron_density_of_states_mass_mₑ": 39, "effective_density_of_conduction_states_at_300_K_per_cm3": 6e+21, "conduction_bottom_at": "near k = (0.31, 0.31, 0)", "distance_to_the_next_conduction_band_of_its_spin_eV": 0.0, "distance_to_the_conduction_bottom_of_the_other_spin_eV": 0.66, "hole_mass_mₑ": "over 50", "hole_masses_by_direction_mₑ": {"in the ab plane": "over 50", "along c": 35}, "hole_density_of_states_mass_mₑ": 17, "effective_density_of_valence_states_at_300_K_per_cm3": 1.8e+21, "valence_top_at": "A", "distance_to_the_next_valence_band_of_its_spin_eV": 0.0, "distance_to_the_valence_top_of_the_other_spin_eV": 1.28}, "ground_state": {"method": "r²SCAN+U", "program": "dft", "energy_above_hull_meV_per_atom": 41, "magnetic_order": "ferrimagnetic"}, "notes_on_the_results": {"notes": ["Electrons, whose edge lies at a point near k = (0.31, 0.31, 0): 250 mₑ in the ab plane and 1200 along c, with a harmonic mean of 340. Their density-of-states mass, that of one band with both spins which would hold as many carriers as all their valleys do, is 38.6 mₑ. At the edge's own wavevector, the next band of its spin lies 0.01 eV higher. Among the states within 0.1 eV of the edge, that vertical distance falls to zero. The other spin's edge lies about 0.66 eV higher.", "Holes, whose edge lies at A: 120 mₑ in the ab plane and 34.6 along c, with a harmonic mean of 65. Their density-of-states mass, that of one band with both spins which would hold as many carriers as all their valleys do, is 17.2 mₑ. At the edge's own wavevector, the next band of its spin lies 0.08 eV lower. Among the states within 0.1 eV of the edge, that vertical distance falls to zero. The other spin's edge lies about 1.28 eV lower.", "HSE06 puts the conduction bottom at R, so the electrons' masses may differ from these."], "on_the_method": {"known_error": "We have no test on magnets or on bands as narrow as its electrons' and holes', whose masses depend strongly on the functional and the U, and whose real carriers often hop as small polarons."}}, "run_times": {"this_property": ["r²SCAN+U single point with band energies, 5 runs (18 atoms, 192 k-points, spin-polarised): from 17 s (bands at 2 k-points) to 93 s (bands at 320 k-points) on 16 vCPUs (AMD EPYC), summing to 4.1 min.", "BoltzTraP2, band interpolation and Boltzmann transport (18 atoms, 4 bands, 46 irreducible k-points): 4 s on 4 vCPUs (AMD EPYC).", "Together these used 66 vCPU-minutes."]}}